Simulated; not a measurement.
{"material": "amorphous Lu₀.₇Hf₀.₃O₁.₆₅ on 4H-SiC", "family": "amorphous insulators on GaN and silicon carbide", "design": {"channel": "4H-SiC", "host": "Lu", "guest": "Hf", "share": 0.3, "nitrogen": 0}, "what": "one periodic stack of amorphous Lu₀.₇Hf₀.₃O₁.₆₅ and 4H-SiC(0001), with two interfaces", "formula": "Hf10Lu24C120H24O68Si120", "method": "Quenched from the melt with the learned potential PET-MAD, and partly relaxed in r²SCAN with the channel's inner planes held. The barriers use this stack's line-up, HSE06 edges for the channel, and dielectric-dependent PBE0 edges for the vibrating glass. The channel is two mirrored halves, whose backs are capped with hydrogen and face each other across a gap.", "check_against_measurements": {"summary": "Barriers for holes were compared with 18 photoemission values from three groups, mostly of simple oxides on GaN. A change of insulator within one group's values was 0.63 eV off, against 1.03 eV for predicting no change, but among the metal oxides alone it was hardly better than predicting no change. Barriers for electrons failed the same check (1.6 eV off, no better than no change), and oxynitrides, the interface's own dipole and the other properties are unchecked.", "properties": {"barrier for holes": {"bar": "missed, with an error in a change of 0.63 eV, where 0.5 was allowed and predicting no change gives 1.03", "least_change_taken_as_resolved": "0.65 eV"}}, "failed": {"barrier for electrons": "an error in a change of 1.63 eV, against a bar of 0.50 and 1.60 for predicting no change"}}, "known_limit": "Against 12 measured cases on GaN and SiC, ten of this method's conduction edges were within about 0.8 eV, as often high as low. MgO's was about 3 eV too low, and that of an oxide of Al and Ti 1.5 eV too high. So a change in the barrier for electrons between insulators was no better than predicting none.", "caveats": ["By our own rule, a cell is partly crystallised if its cations' strongest Bragg peak is over half a perfect crystal's. Glassy ones have 0.15 to 0.4 of it, and some lie between.", "The hybrid's gaps of these glasses can miss those of real films by about 2 eV either way. Silica's is 9.9 eV against a measured 8.9 (Afanas'ev and Stesmans, 2000), and MgO's barriers on GaN are 2.3 eV for holes and 0.1 for electrons, against a measured 1.2 and 2.8 (Supardan and colleagues, 2019)."], "quench_ps": 13.8, "partly_crystallised": false, "strongest_bragg_peak_of_the_cations": 0.339, "barriers_ev": {"electrons": 0.825, "holes": 1.83}, "r2scan_gap_at_one_k_point_ev": 1.659, "largest_force_left_ev_angstrom": 0.117, "structure_from_learned_potential": {"lattice_angstrom": [[9.228, 5.328, 0.0], [-9.228, 5.328, 0.0], [0.0, 0.0, 44.11]], "sites_fractional": [["Si", 0.0034, 0.5105, 0.6238], ["Si", 0.1702, 0.8389, 0.6206], ["Si", 0.9956, 0.0002, 0.621], ["Si", 0.1672, 0.3361, 0.6125], ["Si", 0.3344, 0.6727, 0.6221], ["Si", 0.3336, 0.1645, 0.6202], ["Si", 0.4993, 0.4964, 0.6228], ["Si", 0.6662, 0.833, 0.6211], ["Si", 0.5023, 0.005, 0.6216], ["Si", 0.667, 0.3377, 0.6246], ["Si", 0.8365, 0.6711, 0.6212], ["Si", 0.8346, 0.1708, 0.6227], ["C", 0.1682, 0.6692, 0.6071], ["C", 0.3356, 0.0014, 0.6057], ["C", 0.1647, 0.1671, 0.6069], ["C", 0.3358, 0.5042, 0.6077], ["C", 0.5007, 0.835, 0.6073], ["C", 0.5012, 0.334, 0.6074], ["C", 0.6654, 0.6652, 0.6076], ["C", 0.8314, 0.0025, 0.6069], ["C", 0.67, 0.1734, 0.6082], ["C", 0.8345, 0.5021, 0.6084], ["C", 0.0016, 0.8377, 0.6067], ["C", 0.001, 0.34, 0.6079], ["Si", 0.1668, 0.6671, 0.5644], ["Si", 0.3342, 0.0, 0.5638], ["Si", 0.166, 0.1658, 0.5633], ["Si", 0.3347, 0.5017, 0.5637], ["Si", 0.4999, 0.8339, 0.5645], ["Si", 0.5015, 0.3336, 0.5646], ["Si", 0.6665, 0.666, 0.5646], ["Si", 0.8321, 1.0, 0.5643], ["Si", 0.667, 0.1681, 0.565], ["Si", 0.8332, 0.5, 0.565], ["Si", 1.0, 0.8338, 0.5641], ["Si", 0.9992, 0.3348, 0.5638], ["C", 0.1667, 0.5, 0.55], ["C", 0.3333, 0.8333, 0.55], ["C", 0.1667, 1.0, 0.55], ["C", 0.3333, 0.3333, 0.55], ["C", 0.5, 0.6667, 0.55], ["C", 0.5, 0.1667, 0.55], ["C", 0.6667, 0.5, 0.55], ["C", 0.8333, 0.8333, 0.55], ["C", 0.6667, 1.0, 0.55], ["C", 0.8333, 0.3333, 0.55], ["C", 0.0, 0.6667, 0.55], ["C", 0.0, 0.1667, 0.55], ["Si", 0.1667, 0.5, 0.5071], ["Si", 0.3333, 0.8333, 0.5071], ["Si", 0.1667, 1.0, 0.5071], ["Si", 0.3333, 0.3333, 0.5071], ["Si", 0.5, 0.6667, 0.5071], ["Si", 0.5, 0.1667, 0.5071], ["Si", 0.6667, 0.5, 0.5071], ["Si", 0.8333, 0.8333, 0.5071], ["Si", 0.6667, 1.0, 0.5071], ["Si", 0.8333, 0.3333, 0.5071], ["Si", 0.0, 0.6667, 0.5071], ["Si", 0.0, 0.1667, 0.5071], ["C", 0.1667, 0.6667, 0.4928], ["C", 0.3333, 0.0, 0.4928], ["C", 0.1667, 0.1667, 0.4928], ["C", 0.3333, 0.5, 0.4928], ["C", 0.5, 0.8333, 0.4928], ["C", 0.5, 0.3333, 0.4928], ["C", 0.6667, 0.6667, 0.4928], ["C", 0.8333, 0.0, 0.4928], ["C", 0.6667, 0.1667, 0.4928], ["C", 0.8333, 0.5, 0.4928], ["C", 0.0, 0.8333, 0.4928], ["C", 0.0, 0.3333, 0.4928], ["Si", 0.1667, 0.6667, 0.45], ["Si", 0.3333, 0.0, 0.45], ["Si", 0.1667, 0.1667, 0.45], ["Si", 0.3333, 0.5, 0.45], ["Si", 0.5, 0.8333, 0.45], ["Si", 0.5, 0.3333, 0.45], ["Si", 0.6667, 0.6667, 0.45], ["Si", 0.8333, 0.0, 0.45], ["Si", 0.6667, 0.1667, 0.45], ["Si", 0.8333, 0.5, 0.45], ["Si", 0.0, 0.8333, 0.45], ["Si", 0.0, 0.3333, 0.45], ["C", 1.0, 0.5, 0.4359], ["C", 0.1667, 0.8333, 0.4359], ["C", 0.0, 0.0, 0.4359], ["C", 0.1667, 0.3333, 0.4359], ["C", 0.3333, 0.6667, 0.4359], ["C", 0.3333, 0.1667, 0.4359], ["C", 0.5, 0.5, 0.4359], ["C", 0.6667, 0.8333, 0.4359], ["C", 0.5, 1.0, 0.4359], ["C", 0.6667, 0.3333, 0.4359], ["C", 0.8333, 0.6667, 0.4359], ["C", 0.8333, 0.1667, 0.4359], ["Si", 1.0, 0.5, 0.3929], ["Si", 0.1667, 0.8333, 0.3929], ["Si", 0.0, 0.0, 0.3929], ["Si", 0.1667, 0.3333, 0.3929], ["Si", 0.3333, 0.6667, 0.3929], ["Si", 0.3333, 0.1667, 0.3929], ["Si", 0.5, 0.5, 0.3929], ["Si", 0.6667, 0.8333, 0.3929], ["Si", 0.5, 1.0, 0.3929], ["Si", 0.6667, 0.3333, 0.3929], ["Si", 0.8333, 0.6667, 0.3929], ["Si", 0.8333, 0.1667, 0.3929], ["C", 0.1667, 0.6667, 0.3786], ["C", 0.3333, 0.0, 0.3786], ["C", 0.1667, 0.1667, 0.3786], ["C", 0.3333, 0.5, 0.3786], ["C", 0.5, 0.8333, 0.3786], ["C", 0.5, 0.3333, 0.3786], ["C", 0.6667, 0.6667, 0.3786], ["C", 0.8333, 0.0, 0.3786], ["C", 0.6667, 0.1667, 0.3786], ["C", 0.8333, 0.5, 0.3786], ["C", 0.0, 0.8333, 0.3786], ["C", 0.0, 0.3333, 0.3786], ["H", 0.1667, 0.6667, 0.3544], ["H", 0.3333, 0.0, 0.3544], ["H", 0.1667, 0.1667, 0.3544], ["H", 0.3333, 0.5, 0.3544], ["H", 0.5, 0.8333, 0.3544], ["H", 0.5, 0.3333, 0.3544], ["H", 0.6667, 0.6667, 0.3544], ["H", 0.8333, 0.0, 0.3544], ["H", 0.6667, 0.1667, 0.3544], ["H", 0.8333, 0.5, 0.3544], ["H", 0.0, 0.8333, 0.3544], ["H", 0.0, 0.3333, 0.3544], ["Si", 0.9961, 0.5017, 0.9994], ["Si", 0.1633, 0.8377, 0.001], ["Si", 0.0002, 0.0042, 0.9993], ["Si", 0.1595, 0.3334, 0.0008], ["Si", 0.3264, 0.6671, 0.9992], ["Si", 0.3327, 0.1652, 0.0011], ["Si", 0.491, 0.4953, 0.9992], ["Si", 0.6678, 0.8361, 0.9992], ["Si", 0.4991, 0.0004, 0.9995], ["Si", 0.6641, 0.3339, 0.9985], ["Si", 0.8271, 0.664, 0.9992], ["Si", 0.8315, 0.1686, 0.998], ["C", 0.1628, 0.6679, 0.0141], ["C", 0.3334, 0.0007, 0.0148], ["C", 0.1668, 0.1688, 0.0144], ["C", 0.3289, 0.5012, 0.0135], ["C", 0.4978, 0.8324, 0.0131], ["C", 0.4988, 0.3339, 0.014], ["C", 0.6605, 0.6643, 0.013], ["C", 0.8323, 0.0025, 0.0137], ["C", 0.6645, 0.1681, 0.0132], ["C", 0.829, 0.4995, 0.0137], ["C", 0.9934, 0.8328, 0.014], ["C", 0.9955, 0.3349, 0.0142], ["Si", 0.166, 0.6666, 0.057], ["Si", 0.3337, 0.0002, 0.0573], ["Si", 0.1665, 0.1668, 0.0571], ["Si", 0.3329, 0.5005, 0.0569], ["Si", 0.4997, 0.8332, 0.0566], ["Si", 0.5003, 0.3336, 0.057], ["Si", 0.6656, 0.6662, 0.0566], ["Si", 0.8332, 0.0006, 0.0566], ["Si", 0.6665, 0.1672, 0.0565], ["Si", 0.8325, 0.4998, 0.0568], ["Si", 0.9983, 0.8329, 0.0568], ["Si", 0.9988, 0.3334, 0.0569], ["C", 0.1667, 0.5, 0.0712], ["C", 0.3333, 0.8333, 0.0712], ["C", 0.1667, 1.0, 0.0712], ["C", 0.3333, 0.3333, 0.0712], ["C", 0.5, 0.6667, 0.0712], ["C", 0.5, 0.1667, 0.0712], ["C", 0.6667, 0.5, 0.0712], ["C", 0.8333, 0.8333, 0.0712], ["C", 0.6667, 1.0, 0.0712], ["C", 0.8333, 0.3333, 0.0712], ["C", 0.0, 0.6667, 0.0712], ["C", 0.0, 0.1667, 0.0712], ["Si", 0.1667, 0.5, 0.1142], ["Si", 0.3333, 0.8333, 0.1142], ["Si", 0.1667, 1.0, 0.1142], ["Si", 0.3333, 0.3333, 0.1142], ["Si", 0.5, 0.6667, 0.1142], ["Si", 0.5, 0.1667, 0.1142], ["Si", 0.6667, 0.5, 0.1142], ["Si", 0.8333, 0.8333, 0.1142], ["Si", 0.6667, 1.0, 0.1142], ["Si", 0.8333, 0.3333, 0.1142], ["Si", 0.0, 0.6667, 0.1142], ["Si", 0.0, 0.1667, 0.1142], ["C", 0.1667, 0.6667, 0.1285], ["C", 0.3333, 0.0, 0.1285], ["C", 0.1667, 0.1667, 0.1285], ["C", 0.3333, 0.5, 0.1285], ["C", 0.5, 0.8333, 0.1285], ["C", 0.5, 0.3333, 0.1285], ["C", 0.6667, 0.6667, 0.1285], ["C", 0.8333, 0.0, 0.1285], ["C", 0.6667, 0.1667, 0.1285], ["C", 0.8333, 0.5, 0.1285], ["C", 0.0, 0.8333, 0.1285], ["C", 0.0, 0.3333, 0.1285], ["Si", 0.1667, 0.6667, 0.1713], ["Si", 0.3333, 0.0, 0.1713], ["Si", 0.1667, 0.1667, 0.1713], ["Si", 0.3333, 0.5, 0.1713], ["Si", 0.5, 0.8333, 0.1713], ["Si", 0.5, 0.3333, 0.1713], ["Si", 0.6667, 0.6667, 0.1713], ["Si", 0.8333, 0.0, 0.1713], ["Si", 0.6667, 0.1667, 0.1713], ["Si", 0.8333, 0.5, 0.1713], ["Si", 0.0, 0.8333, 0.1713], ["Si", 0.0, 0.3333, 0.1713], ["C", 1.0, 0.5, 0.1854], ["C", 0.1667, 0.8333, 0.1854], ["C", 0.0, 0.0, 0.1854], ["C", 0.1667, 0.3333, 0.1854], ["C", 0.3333, 0.6667, 0.1854], ["C", 0.3333, 0.1667, 0.1854], ["C", 0.5, 0.5, 0.1854], ["C", 0.6667, 0.8333, 0.1854], ["C", 0.5, 1.0, 0.1854], ["C", 0.6667, 0.3333, 0.1854], ["C", 0.8333, 0.6667, 0.1854], ["C", 0.8333, 0.1667, 0.1854], ["Si", 1.0, 0.5, 0.2283], ["Si", 0.1667, 0.8333, 0.2283], ["Si", 0.0, 0.0, 0.2283], ["Si", 0.1667, 0.3333, 0.2283], ["Si", 0.3333, 0.6667, 0.2283], ["Si", 0.3333, 0.1667, 0.2283], ["Si", 0.5, 0.5, 0.2283], ["Si", 0.6667, 0.8333, 0.2283], ["Si", 0.5, 1.0, 0.2283], ["Si", 0.6667, 0.3333, 0.2283], ["Si", 0.8333, 0.6667, 0.2283], ["Si", 0.8333, 0.1667, 0.2283], ["C", 0.1667, 0.6667, 0.2426], ["C", 0.3333, 0.0, 0.2426], ["C", 0.1667, 0.1667, 0.2426], ["C", 0.3333, 0.5, 0.2426], ["C", 0.5, 0.8333, 0.2426], ["C", 0.5, 0.3333, 0.2426], ["C", 0.6667, 0.6667, 0.2426], ["C", 0.8333, 0.0, 0.2426], ["C", 0.6667, 0.1667, 0.2426], ["C", 0.8333, 0.5, 0.2426], ["C", 0.0, 0.8333, 0.2426], ["C", 0.0, 0.3333, 0.2426], ["H", 0.1667, 0.6667, 0.2669], ["H", 0.3333, 0.0, 0.2669], ["H", 0.1667, 0.1667, 0.2669], ["H", 0.3333, 0.5, 0.2669], ["H", 0.5, 0.8333, 0.2669], ["H", 0.5, 0.3333, 0.2669], ["H", 0.6667, 0.6667, 0.2669], ["H", 0.8333, 0.0, 0.2669], ["H", 0.6667, 0.1667, 0.2669], ["H", 0.8333, 0.5, 0.2669], ["H", 0.0, 0.8333, 0.2669], ["H", 0.0, 0.3333, 0.2669], ["O", 0.4291, 0.7221, 0.8883], ["Lu", 0.9928, 0.1679, 0.691], ["O", 0.9971, 0.7858, 0.8397], ["O", 0.833, 0.1806, 0.9616], ["O", 0.3192, 0.1489, 0.6557], ["O", 0.387, 0.0793, 0.8632], ["Lu", 0.9523, 0.606, 0.8719], ["Lu", 0.4436, 0.271, 0.6898], ["O", 0.3411, 0.1372, 0.7282], ["O", 0.6745, 0.8397, 0.9617], ["O", 0.4789, 0.4794, 0.6594], ["O", 0.9676, 0.3641, 0.7918], ["O", 0.0079, 0.5293, 0.6609], ["O", 0.7645, 0.4707, 0.9002], ["O", 0.0006, 0.9583, 0.7166], ["O", 0.1942, 0.697, 0.8545], ["O", 0.0394, 0.7156, 0.7168], ["Lu", 0.8391, 0.3298, 0.9304], ["O", 0.4503, 0.43, 0.7274], ["Hf", 0.3085, 0.2743, 0.8702], ["O", 0.1554, 0.332, 0.9638], ["Hf", 0.0441, 0.4486, 0.7502], ["O", 0.7847, 0.9862, 0.7073], ["O", 0.9822, 0.9986, 0.6579], ["O", 0.3669, 0.8512, 0.7132], ["O", 0.6289, 0.6682, 0.8361], ["O", 0.2826, 0.402, 0.902], ["Lu", 0.6277, 0.2996, 0.8646], ["O", 0.8679, 0.9318, 0.8885], ["O", 0.8076, 0.6518, 0.9614], ["O", 0.8458, 0.6843, 0.6581], ["Lu", 0.4495, 0.4921, 0.8115], ["Hf", 0.3924, 0.8867, 0.8649], ["O", 0.3409, 0.1671, 0.9634], ["O", 0.7508, 0.6462, 0.7123], ["Lu", 0.2274, 0.5334, 0.8768], ["O", 0.6037, 0.2061, 0.8106], ["Hf", 0.836, 0.8327, 0.6877], ["O", 0.8594, 0.1896, 0.6587], ["O", 0.0265, 0.2518, 0.7388], ["O", 0.0667, 0.0636, 0.7702], ["Lu", 0.6354, 0.0249, 0.8096], ["Lu", 0.8664, 0.85, 0.9339], ["O", 0.3845, 0.9091, 0.817], ["Lu", 0.8089, 0.6943, 0.8107], ["Lu", 0.3591, 0.522, 0.6937], ["O", 0.5214, 0.7129, 0.7186], ["Lu", 0.4134, 0.7755, 0.7549], ["O", 0.1791, 0.5381, 0.7122], ["O", 0.9521, 0.6578, 0.7804], ["O", 0.9913, 0.5094, 0.9623], ["O", 0.4855, 0.6455, 0.7772], ["Lu", 0.0759, 0.2159, 0.8081], ["O", 0.3161, 0.671, 0.9613], ["Hf", 0.6409, 0.5008, 0.931], ["O", 0.299, 0.3004, 0.7853], ["Lu", 0.844, 0.0147, 0.757], ["O", 0.4704, 0.468, 0.9612], ["Lu", 0.7792, 0.4011, 0.7895], ["O", 0.0083, 0.0144, 0.9627], ["O", 0.2473, 0.4024, 0.8419], ["O", 0.1682, 0.1199, 0.8398], ["O", 0.6407, 0.5051, 0.7835], ["O", 0.6697, 0.8266, 0.6585], ["O", 0.6639, 0.3411, 0.9603], ["O", 0.2235, 0.2855, 0.6965], ["O", 0.4704, 0.3366, 0.8408], ["Hf", 0.6079, 0.6107, 0.7473], ["O", 0.2025, 0.6283, 0.7728], ["O", 0.0099, 0.7725, 0.9062], ["O", 0.1981, 0.1244, 0.9052], ["O", 0.1765, 0.8369, 0.6568], ["O", 0.4747, 0.3217, 0.9072], ["Lu", 0.1329, 0.6989, 0.9344], ["O", 0.5016, 0.9966, 0.9621], ["Lu", 0.4484, 0.1064, 0.927], ["Lu", 0.5699, 0.9121, 0.6909], ["O", 0.5984, 0.9514, 0.8555], ["O", 0.8047, 0.4822, 0.8358], ["O", 0.6524, 0.6739, 0.9125], ["O", 0.8513, 0.4167, 0.737], ["O", 0.3354, 0.6723, 0.6595], ["Lu", 0.3578, 0.1072, 0.8121], ["O", 0.2022, 0.9224, 0.7799], ["O", 0.5116, 0.0097, 0.6577], ["O", 0.6641, 0.3524, 0.6623], ["O", 0.8145, 0.7995, 0.7661], ["Lu", 0.4918, 0.8155, 0.9358], ["O", 0.6173, 0.9655, 0.7633], ["O", 0.8509, 0.0626, 0.8056], ["O", 0.6477, 0.1805, 0.9029], ["Hf", 0.2724, 0.2835, 0.9382], ["Lu", 0.0594, 0.9482, 0.8743], ["Lu", 0.8403, 0.5172, 0.6938], ["O", 0.3428, 0.8842, 0.9113], ["Hf", 0.1931, 0.7207, 0.69], ["O", 0.1634, 0.852, 0.9648], ["Lu", 0.6531, 0.7951, 0.8726], ["Hf", 0.2322, 0.2209, 0.7427], ["O", 0.0371, 0.4952, 0.9003], ["Lu", 0.1516, 0.7367, 0.8068], ["Hf", 0.0289, 0.8459, 0.7524]]}, "structure_after_r2scan": {"lattice_angstrom": [[9.228, 5.328, 0.0], [-9.228, 5.328, 0.0], [0.0, 0.0, 44.11]], "sites_fractional": [["Si", 0.0038, 0.5071, 0.6235], ["Si", 0.1714, 0.8357, 0.6215], ["Si", 0.9963, 0.9969, 0.6214], ["Si", 0.1676, 0.3337, 0.613], ["Si", 0.3356, 0.6693, 0.6222], ["Si", 0.3332, 0.1612, 0.6204], ["Si", 0.4996, 0.493, 0.6228], ["Si", 0.6672, 0.8297, 0.6213], ["Si", 0.5032, 0.0024, 0.6223], ["Si", 0.6673, 0.3343, 0.6245], ["Si", 0.837, 0.6676, 0.6213], ["Si", 0.8354, 0.1679, 0.6228], ["C", 0.1693, 0.667, 0.6073], ["C", 0.3361, 0.9986, 0.6061], ["C", 0.1648, 0.1646, 0.607], ["C", 0.3362, 0.5014, 0.6077], ["C", 0.5019, 0.833, 0.6077], ["C", 0.5011, 0.3308, 0.6075], ["C", 0.6662, 0.6625, 0.6078], ["C", 0.8322, 0.9997, 0.6073], ["C", 0.6702, 0.1703, 0.6084], ["C", 0.8345, 0.4993, 0.6084], ["C", 0.0027, 0.8348, 0.6071], ["C", 0.0014, 0.3372, 0.6079], ["Si", 0.1671, 0.667, 0.5646], ["Si", 0.3344, 0.9995, 0.5642], ["Si", 0.1659, 0.1654, 0.5634], ["Si", 0.3345, 0.5011, 0.5636], ["Si", 0.5001, 0.8337, 0.5647], ["Si", 0.5015, 0.3329, 0.5648], ["Si", 0.6666, 0.6654, 0.5647], ["Si", 0.8322, 0.9994, 0.5646], ["Si", 0.6669, 0.1674, 0.5652], ["Si", 0.8333, 0.4996, 0.5651], ["Si", 0.0002, 0.8334, 0.5645], ["Si", 0.9995, 0.3343, 0.5638], ["C", 0.1667, 0.5, 0.55], ["C", 0.3333, 0.8333, 0.55], ["C", 0.1667, 1.0, 0.55], ["C", 0.3333, 0.3333, 0.55], ["C", 0.5, 0.6667, 0.55], ["C", 0.5, 0.1667, 0.55], ["C", 0.6667, 0.5, 0.55], ["C", 0.8333, 0.8333, 0.55], ["C", 0.6667, 1.0, 0.55], ["C", 0.8333, 0.3333, 0.55], ["C", 0.0, 0.6667, 0.55], ["C", 0.0, 0.1667, 0.55], ["Si", 0.1667, 0.5, 0.5071], ["Si", 0.3333, 0.8333, 0.5071], ["Si", 0.1667, 1.0, 0.5071], ["Si", 0.3333, 0.3333, 0.5071], ["Si", 0.5, 0.6667, 0.5071], ["Si", 0.5, 0.1667, 0.5071], ["Si", 0.6667, 0.5, 0.5071], ["Si", 0.8333, 0.8333, 0.5071], ["Si", 0.6667, 1.0, 0.5071], ["Si", 0.8333, 0.3333, 0.5071], ["Si", 0.0, 0.6667, 0.5071], ["Si", 0.0, 0.1667, 0.5071], ["C", 0.1667, 0.6667, 0.4928], ["C", 0.3333, 0.0, 0.4928], ["C", 0.1667, 0.1667, 0.4928], ["C", 0.3333, 0.5, 0.4928], ["C", 0.5, 0.8333, 0.4928], ["C", 0.5, 0.3333, 0.4928], ["C", 0.6667, 0.6667, 0.4928], ["C", 0.8333, 0.0, 0.4928], ["C", 0.6667, 0.1667, 0.4928], ["C", 0.8333, 0.5, 0.4928], ["C", 0.0, 0.8333, 0.4928], ["C", 0.0, 0.3333, 0.4928], ["Si", 0.1667, 0.6667, 0.45], ["Si", 0.3333, 0.0, 0.45], ["Si", 0.1667, 0.1667, 0.45], ["Si", 0.3333, 0.5, 0.45], ["Si", 0.5, 0.8333, 0.45], ["Si", 0.5, 0.3333, 0.45], ["Si", 0.6667, 0.6667, 0.45], ["Si", 0.8333, 0.0, 0.45], ["Si", 0.6667, 0.1667, 0.45], ["Si", 0.8333, 0.5, 0.45], ["Si", 0.0, 0.8333, 0.45], ["Si", 0.0, 0.3333, 0.45], ["C", 1.0, 0.5, 0.4359], ["C", 0.1667, 0.8333, 0.4359], ["C", 0.0, 0.0, 0.4359], ["C", 0.1667, 0.3333, 0.4359], ["C", 0.3333, 0.6667, 0.4359], ["C", 0.3333, 0.1667, 0.4359], ["C", 0.5, 0.5, 0.4359], ["C", 0.6667, 0.8333, 0.4359], ["C", 0.5, 1.0, 0.4359], ["C", 0.6667, 0.3333, 0.4359], ["C", 0.8333, 0.6667, 0.4359], ["C", 0.8333, 0.1667, 0.4359], ["Si", 1.0, 0.5, 0.3929], ["Si", 0.1667, 0.8333, 0.3929], ["Si", 0.0, 0.0, 0.3929], ["Si", 0.1667, 0.3333, 0.3929], ["Si", 0.3333, 0.6667, 0.3929], ["Si", 0.3333, 0.1667, 0.3929], ["Si", 0.5, 0.5, 0.3929], ["Si", 0.6667, 0.8333, 0.3929], ["Si", 0.5, 1.0, 0.3929], ["Si", 0.6667, 0.3333, 0.3929], ["Si", 0.8333, 0.6667, 0.3929], ["Si", 0.8333, 0.1667, 0.3929], ["C", 0.1667, 0.6667, 0.3786], ["C", 0.3333, 0.0, 0.3786], ["C", 0.1667, 0.1667, 0.3786], ["C", 0.3333, 0.5, 0.3786], ["C", 0.5, 0.8333, 0.3786], ["C", 0.5, 0.3333, 0.3786], ["C", 0.6667, 0.6667, 0.3786], ["C", 0.8333, 0.0, 0.3786], ["C", 0.6667, 0.1667, 0.3786], ["C", 0.8333, 0.5, 0.3786], ["C", 0.0, 0.8333, 0.3786], ["C", 0.0, 0.3333, 0.3786], ["H", 0.1667, 0.6667, 0.3544], ["H", 0.3333, 0.0, 0.3544], ["H", 0.1667, 0.1667, 0.3544], ["H", 0.3333, 0.5, 0.3544], ["H", 0.5, 0.8333, 0.3544], ["H", 0.5, 0.3333, 0.3544], ["H", 0.6667, 0.6667, 0.3544], ["H", 0.8333, 0.0, 0.3544], ["H", 0.6667, 0.1667, 0.3544], ["H", 0.8333, 0.5, 0.3544], ["H", 0.0, 0.8333, 0.3544], ["H", 0.0, 0.3333, 0.3544], ["Si", 0.9961, 0.4987, 0.0], ["Si", 0.1638, 0.8362, 0.0002], ["Si", 0.9992, 0.0021, 0.0002], ["Si", 0.1644, 0.336, 0.0011], ["Si", 0.328, 0.6654, 0.9997], ["Si", 0.3346, 0.1673, 0.0008], ["Si", 0.4963, 0.4981, 0.9995], ["Si", 0.6698, 0.8335, 0.9994], ["Si", 0.4993, 0.9991, 0.9991], ["Si", 0.6647, 0.3318, 0.9991], ["Si", 0.8265, 0.659, 0.9997], ["Si", 0.8331, 0.1673, 0.9985], ["C", 0.1635, 0.6674, 0.014], ["C", 0.3335, 0.0006, 0.0141], ["C", 0.1668, 0.1672, 0.0141], ["C", 0.3321, 0.5015, 0.0141], ["C", 0.4997, 0.832, 0.0129], ["C", 0.4997, 0.3332, 0.014], ["C", 0.6639, 0.6649, 0.0139], ["C", 0.8334, 0.0012, 0.0138], ["C", 0.6652, 0.1659, 0.0132], ["C", 0.8298, 0.4969, 0.0143], ["C", 0.9942, 0.8316, 0.0134], ["C", 0.9978, 0.3336, 0.0144], ["Si", 0.166, 0.6665, 0.0569], ["Si", 0.3338, 0.0002, 0.057], ["Si", 0.1665, 0.1665, 0.0571], ["Si", 0.3334, 0.5007, 0.0569], ["Si", 0.5001, 0.833, 0.0565], ["Si", 0.5003, 0.3332, 0.0569], ["Si", 0.6661, 0.6663, 0.0568], ["Si", 0.8333, 0.0003, 0.0568], ["Si", 0.6664, 0.1667, 0.0564], ["Si", 0.8324, 0.4991, 0.057], ["Si", 0.9983, 0.8327, 0.0567], ["Si", 0.9993, 0.3333, 0.057], ["C", 0.1667, 0.5, 0.0712], ["C", 0.3333, 0.8333, 0.0712], ["C", 0.1667, 1.0, 0.0712], ["C", 0.3333, 0.3333, 0.0712], ["C", 0.5, 0.6667, 0.0712], ["C", 0.5, 0.1667, 0.0712], ["C", 0.6667, 0.5, 0.0712], ["C", 0.8333, 0.8333, 0.0712], ["C", 0.6667, 1.0, 0.0712], ["C", 0.8333, 0.3333, 0.0712], ["C", 0.0, 0.6667, 0.0712], ["C", 0.0, 0.1667, 0.0712], ["Si", 0.1667, 0.5, 0.1142], ["Si", 0.3333, 0.8333, 0.1142], ["Si", 0.1667, 1.0, 0.1142], ["Si", 0.3333, 0.3333, 0.1142], ["Si", 0.5, 0.6667, 0.1142], ["Si", 0.5, 0.1667, 0.1142], ["Si", 0.6667, 0.5, 0.1142], ["Si", 0.8333, 0.8333, 0.1142], ["Si", 0.6667, 1.0, 0.1142], ["Si", 0.8333, 0.3333, 0.1142], ["Si", 0.0, 0.6667, 0.1142], ["Si", 0.0, 0.1667, 0.1142], ["C", 0.1667, 0.6667, 0.1285], ["C", 0.3333, 0.0, 0.1285], ["C", 0.1667, 0.1667, 0.1285], ["C", 0.3333, 0.5, 0.1285], ["C", 0.5, 0.8333, 0.1285], ["C", 0.5, 0.3333, 0.1285], ["C", 0.6667, 0.6667, 0.1285], ["C", 0.8333, 0.0, 0.1285], ["C", 0.6667, 0.1667, 0.1285], ["C", 0.8333, 0.5, 0.1285], ["C", 0.0, 0.8333, 0.1285], ["C", 0.0, 0.3333, 0.1285], ["Si", 0.1667, 0.6667, 0.1713], ["Si", 0.3333, 0.0, 0.1713], ["Si", 0.1667, 0.1667, 0.1713], ["Si", 0.3333, 0.5, 0.1713], ["Si", 0.5, 0.8333, 0.1713], ["Si", 0.5, 0.3333, 0.1713], ["Si", 0.6667, 0.6667, 0.1713], ["Si", 0.8333, 0.0, 0.1713], ["Si", 0.6667, 0.1667, 0.1713], ["Si", 0.8333, 0.5, 0.1713], ["Si", 0.0, 0.8333, 0.1713], ["Si", 0.0, 0.3333, 0.1713], ["C", 1.0, 0.5, 0.1854], ["C", 0.1667, 0.8333, 0.1854], ["C", 0.0, 0.0, 0.1854], ["C", 0.1667, 0.3333, 0.1854], ["C", 0.3333, 0.6667, 0.1854], ["C", 0.3333, 0.1667, 0.1854], ["C", 0.5, 0.5, 0.1854], ["C", 0.6667, 0.8333, 0.1854], ["C", 0.5, 1.0, 0.1854], ["C", 0.6667, 0.3333, 0.1854], ["C", 0.8333, 0.6667, 0.1854], ["C", 0.8333, 0.1667, 0.1854], ["Si", 1.0, 0.5, 0.2283], ["Si", 0.1667, 0.8333, 0.2283], ["Si", 0.0, 0.0, 0.2283], ["Si", 0.1667, 0.3333, 0.2283], ["Si", 0.3333, 0.6667, 0.2283], ["Si", 0.3333, 0.1667, 0.2283], ["Si", 0.5, 0.5, 0.2283], ["Si", 0.6667, 0.8333, 0.2283], ["Si", 0.5, 1.0, 0.2283], ["Si", 0.6667, 0.3333, 0.2283], ["Si", 0.8333, 0.6667, 0.2283], ["Si", 0.8333, 0.1667, 0.2283], ["C", 0.1667, 0.6667, 0.2426], ["C", 0.3333, 0.0, 0.2426], ["C", 0.1667, 0.1667, 0.2426], ["C", 0.3333, 0.5, 0.2426], ["C", 0.5, 0.8333, 0.2426], ["C", 0.5, 0.3333, 0.2426], ["C", 0.6667, 0.6667, 0.2426], ["C", 0.8333, 0.0, 0.2426], ["C", 0.6667, 0.1667, 0.2426], ["C", 0.8333, 0.5, 0.2426], ["C", 0.0, 0.8333, 0.2426], ["C", 0.0, 0.3333, 0.2426], ["H", 0.1667, 0.6667, 0.2669], ["H", 0.3333, 0.0, 0.2669], ["H", 0.1667, 0.1667, 0.2669], ["H", 0.3333, 0.5, 0.2669], ["H", 0.5, 0.8333, 0.2669], ["H", 0.5, 0.3333, 0.2669], ["H", 0.6667, 0.6667, 0.2669], ["H", 0.8333, 0.0, 0.2669], ["H", 0.6667, 0.1667, 0.2669], ["H", 0.8333, 0.5, 0.2669], ["H", 0.0, 0.8333, 0.2669], ["H", 0.0, 0.3333, 0.2669], ["O", 0.4328, 0.6947, 0.8908], ["Lu", 0.992, 0.1596, 0.6907], ["O", 0.0016, 0.757, 0.8395], ["O", 0.8365, 0.1734, 0.962], ["O", 0.3152, 0.1421, 0.6559], ["O", 0.3836, 0.0443, 0.8626], ["Lu", 0.9534, 0.5785, 0.8723], ["Lu", 0.4458, 0.2608, 0.6895], ["O", 0.3481, 0.1278, 0.7289], ["O", 0.6814, 0.836, 0.9619], ["O", 0.4787, 0.4719, 0.6593], ["O", 0.9706, 0.3493, 0.7919], ["O", 0.0093, 0.5229, 0.6608], ["O", 0.7665, 0.4535, 0.9009], ["O", 0.9988, 0.9413, 0.718], ["O", 0.1955, 0.6622, 0.8551], ["O", 0.0434, 0.6999, 0.7175], ["Lu", 0.8325, 0.3187, 0.9309], ["O", 0.4575, 0.4185, 0.7266], ["Hf", 0.3051, 0.2448, 0.8712], ["O", 0.1663, 0.3354, 0.9642], ["Hf", 0.045, 0.4307, 0.7496], ["O", 0.7868, 0.9765, 0.7078], ["O", 0.983, 0.9922, 0.6586], ["O", 0.3689, 0.8331, 0.7142], ["O", 0.6358, 0.6427, 0.8378], ["O", 0.2158, 0.3185, 0.9035], ["Lu", 0.6264, 0.2846, 0.8652], ["O", 0.8745, 0.9178, 0.8893], ["O", 0.8091, 0.6398, 0.9623], ["O", 0.8462, 0.6759, 0.6584], ["Lu", 0.4523, 0.4713, 0.8121], ["Hf", 0.3907, 0.8546, 0.865], ["O", 0.334, 0.1701, 0.9624], ["O", 0.7597, 0.6388, 0.7135], ["Lu", 0.2298, 0.5033, 0.8811], ["O", 0.6068, 0.1812, 0.8117], ["Hf", 0.8378, 0.8231, 0.6878], ["O", 0.8604, 0.1854, 0.659], ["O", 0.023, 0.231, 0.7395], ["O", 0.0763, 0.0479, 0.7711], ["Lu", 0.643, 0.0033, 0.8109], ["Lu", 0.8648, 0.822, 0.9337], ["O", 0.3882, 0.8764, 0.8169], ["Lu", 0.8119, 0.669, 0.8109], ["Lu", 0.362, 0.512, 0.6941], ["O", 0.5269, 0.7003, 0.7194], ["Lu", 0.422, 0.762, 0.7561], ["O", 0.173, 0.5174, 0.7108], ["O", 0.9542, 0.6314, 0.7804], ["O", 0.9888, 0.5002, 0.963], ["O", 0.5007, 0.6371, 0.779], ["Lu", 0.0824, 0.2015, 0.8081], ["O", 0.3184, 0.6691, 0.9619], ["Hf", 0.6262, 0.476, 0.9315], ["O", 0.2909, 0.3059, 0.7832], ["Lu", 0.851, 0.9973, 0.7571], ["O", 0.4943, 0.4874, 0.9627], ["Lu", 0.7784, 0.3767, 0.7891], ["O", 0.0086, 0.0145, 0.9616], ["O", 0.2598, 0.3875, 0.8445], ["O", 0.1666, 0.0967, 0.8399], ["O", 0.6414, 0.4822, 0.7834], ["O", 0.6712, 0.8197, 0.6587], ["O", 0.6638, 0.3348, 0.9609], ["O", 0.2246, 0.2747, 0.6973], ["O", 0.4618, 0.3027, 0.8391], ["Hf", 0.6124, 0.5949, 0.7477], ["O", 0.2094, 0.6054, 0.7721], ["O", 0.0068, 0.7493, 0.9059], ["O", 0.211, 0.0746, 0.9049], ["O", 0.178, 0.8294, 0.6578], ["O", 0.4799, 0.3115, 0.9023], ["Lu", 0.1341, 0.684, 0.9352], ["O", 0.4956, 0.9916, 0.9617], ["Lu", 0.4284, 0.0853, 0.9246], ["Lu", 0.5711, 0.9017, 0.6908], ["O", 0.5994, 0.9255, 0.8571], ["O", 0.8034, 0.4584, 0.836], ["O", 0.6619, 0.6594, 0.9128], ["O", 0.8515, 0.3986, 0.7364], ["O", 0.3389, 0.665, 0.6598], ["Lu", 0.3621, 0.0745, 0.8133], ["O", 0.2025, 0.8952, 0.7813], ["O", 0.5126, 0.0052, 0.6586], ["O", 0.6649, 0.346, 0.6624], ["O", 0.8211, 0.7817, 0.7679], ["Lu", 0.4964, 0.8107, 0.9367], ["O", 0.6259, 0.9517, 0.7645], ["O", 0.8584, 0.0459, 0.8065], ["O", 0.638, 0.1612, 0.904], ["Hf", 0.1796, 0.189, 0.9402], ["Lu", 0.0566, 0.9195, 0.8726], ["Lu", 0.844, 0.5072, 0.6935], ["O", 0.3402, 0.86, 0.9109], ["Hf", 0.1961, 0.7088, 0.6898], ["O", 0.1597, 0.8461, 0.9638], ["Lu", 0.6575, 0.7727, 0.8733], ["Hf", 0.2326, 0.2072, 0.7423], ["O", 0.0379, 0.476, 0.9025], ["Lu", 0.1527, 0.7043, 0.8068], ["Hf", 0.0314, 0.8257, 0.753]]}, "definitions": "The barrier for holes is the channel's valence edge less the insulator's, and that for electrons is the insulator's conduction edge less the channel's. By our own rule, the glass's valence edge passes over one filled level for every 20 anions, which in oxides usually puts it 0.2 to 0.7 eV under the highest, and with nitrogen can put it further. Its conduction edge passes over up to as many empty levels that are spread over fewer than ten atoms.", "run_times": ["r²SCAN and HSE06 on the channel's crystal (8 atoms): 8 s on 16 vCPUs (Intel Xeon).", "melt, quench and vibrations of the glass with PET-MAD, 6 runs (98 atoms): 1,496 to 2,487 s each on 4 vCPUs (AMD EPYC, Intel Xeon).", "r²SCAN relaxation of the glass in the DFT code, 6 runs (98 atoms): 164 to 827 s each on 16 vCPUs (AMD EPYC, Intel Xeon).", "levels of the glass in the DFT code, once with HSE06 and twice with dielectric-dependent PBE0, 6 runs (98 atoms): 479 to 1,295 s each on 16 vCPUs (AMD EPYC, Intel Xeon).", "melt and quench of the insulator on the channel with PET-MAD, 10 runs (270 atoms): 1,225 to 4,466 s each on 16 vCPUs (AMD EPYC, Intel Xeon).", "r²SCAN relaxation of the stack in the DFT code, 10 runs (366 atoms): 213 to 1,420 s each on 16 vCPUs (AMD EPYC, Intel Xeon)."]}